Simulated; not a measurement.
{"step": "H in the O vacancy + H on a nearby anion → the vacancy + H₂, in a cell of charge +2", "site": "a vacancy of O", "place": "5.2 Å into the amorphous Al₂O₃ from interface 1, amorphous InGa₃Zn₂O₈ under amorphous Al₂O₃", "stack": "amorphous Al₂O₃ on amorphous InGa₃Zn₂O₈", "series": ["the reactions of one O vacancy (at O79, a vacancy of O) in a stack of amorphous Al₂O₃ on amorphous InGa₃Zn₂O₈, by the reagent", "the step H in the O vacancy + H on a nearby anion → the vacancy + H₂, in a cell of charge +2, at the O vacancy of amorphous Al₂O₃ in a stack of amorphous Al₂O₃ on amorphous InGa₃Zn₂O₈, by its depth at interface 1, amorphous InGa₃Zn₂O₈ under amorphous Al₂O₃", "H in the O vacancy + H on a nearby anion → the vacancy + H₂, in a cell of charge +2, at the vacancy that O79 leaves in a stack of amorphous Al₂O₃ on amorphous InGa₃Zn₂O₈, and in stacks made from the same glass, by the channel's share of In among In and Ga"], "model": "The clean cell has 270 atoms and is 11.0 × 11.0 Å in the plane. It repeats 14 Å of amorphous InGa₃Zn₂O₈ and 11 Å of amorphous Al₂O₃, with no vacuum. The periodic stack has 14 Å of amorphous InGa₃Zn₂O₈ and 11 Å of amorphous Al₂O₃, with two abrupt interfaces and no hydrogen. Both glasses were melted and quenched together, with walls to keep their cations from mixing, on the learned potential NEP89, and then annealed on the learned potential PET-MAD, while a restraint kept the layers from polarising along the normal. This one was chosen from 8 that r²SCAN relaxed, by their energies, gaps, built-in fields and odd coordinations. It was quenched as InGaZnO₄, and Ga then replaced half of the In, evenly in depth and on the sites with fewer neighbours. r²SCAN aged it by keeping whichever of 1022 local disturbances lowered it, and relaxed its atoms and its period at a fixed area. The glass rearranged on that replacement, with atoms moving by up to 2.2 Å, so a site may have other neighbours than in the InGaZnO₄ stack. It is one model of many possible local structures.", "method": "Plane-wave PAW DFT in our DFT code, with waves that fade out about a cutoff of 510 eV and end at 561, the one k-point (¼, ¼, ¼) and 0.01 eV of Gaussian smearing. A model of springs sketched routes for this step, with its possible partners and the sides from which they meet. A learned potential followed those, and proposed 3 routes. The meta-GGA r²SCAN took a single point at each one's top, and relaxed the ends of the lowest 2, with all atoms free in a fixed lattice. It ran a climbing-image nudged elastic band of five inner images on 2 of them, and the one with about the lowest top is given, with a preference for the named bonds and for low ends. The screened hybrid HSE06 then relaxed that route's ends and band again. The values in the double range-separated hybrid HISS are single points on HSE06's structures. A charge's periodic images are removed by this study's own solution of Komsa and Pasquarello's model for layered dielectrics. A band edge is the bulk's in the same functional, lined up by the potential in its layer. Every functional's start, top and end were solved with a search for lower electronic states. This is one step at one site of one model, and another mechanism can be lower. The energies have no vibrations, tunnelling or temperature.", "known_errors": "Against 10 measured activation energies of H₂'s reaction with dangling bonds and of the H's loss, with zero-point terms, HSE06 was 0.35 eV off on average (16% of their size). That missed our marks, but beat predicting no change between like cases. The others' mean misses were: HISS 0.36 eV (17%), r²SCAN 0.39 eV (18%). At the Si and Ge of a channel, its barriers counted from H₂ in the gas were on average 0.33 eV too low (21%), and its energies to free an H atom 0.48 eV too high (18%). Some of the measured barriers count from H₂ dissolved in the oxide, which could move that first error by 0.1 eV (6%) either way. Those are all in Si, SiGe, SiC or SiO₂, and no other material's, passivant's or step's energy was checked. In 162 cases drawn at random, a wider search from another seed found a top over 0.1 eV lower in r²SCAN for 11, by up to 1.05 eV (65% of its barrier). In 124 cases, VASP's r²SCAN barrier on the same structures differed by 0.01 eV on average (0.9%).", "notes": ["In HSE06 and r²SCAN the end's H₂ is stretched, so it is bound to the site and not free.", "In r²SCAN another route's start, with the reactants placed otherwise, lies 0.38 eV under this one's, so the barrier from there is that much higher.", "In r²SCAN another route's end, with the products placed otherwise, lies 0.24 eV under this one's, so the barrier from there is that much higher."], "conventions": "The reaction energy is the end's less the start's. Each is this route's own local minimum, with the reactants or the products side by side, and their lowest form can lie well under it. Atoms keep their numbers in the clean stack, but for added ones and the site's own H, which follow those, and z runs across the layers. Each near atom is given in one periodic image, so a bond may cross the cell's edge. An IAO charge is an atom's charge in our DFT code's intrinsic atomic orbitals. This thin cell's gap is wider than the bulk's, so it can hold a carrier on atoms that it would leave in a thick layer.", "bonds_in_HSE06": {"broken": ["O71–H272", "O97–Al187", "Al154–H271", "Al156–H271"], "formed": ["O62–Al154", "O71–Al159", "Al187–O249", "H271–H272"]}, "reverse_barrier_eV": {"HSE06": 0.09, "HISS": 0.08, "r²SCAN": 0.1}, "reaction_energy_eV": {"HSE06": 1.05, "HISS": 1.12}, "agreement_of_the_functionals": {"spread_of_the_barrier": "0.13 eV, or 11% of HSE06's barrier", "all_give_the_reaction_energy_one_sign": true}, "paths": {"HSE06": {"distance_along_it_angstrom": [0.0, 0.69, 1.41, 2.07, 2.73, 3.4, 4.14], "uncorrected_energy_eV": [0.0, 0.09, 0.51, 1.05, 1.13, 1.06, 1.04], "lengths_angstrom": {"O62–Al154": [2.49, 2.42, 2.26, 2.02, 1.98, 1.97, 2.0], "O71–Al159": [2.82, 2.54, 2.17, 1.93, 1.9, 1.89, 1.92], "O71–H272": [0.98, 1.0, 1.65, 1.91, 2.43, 2.47], "O97–Al187": [1.88, 1.92, 2.53, 2.6, 2.62, 2.62, 2.61], "Al154–H271": [1.7, 1.7, 1.72, 1.99, 2.11, 2.18, 2.31], "Al156–H271": [1.9, 1.94, 2.06, 2.16, 2.11, 2.25, 2.78], "Al161–H271": [2.75, 2.8, 2.81, 2.75, 3.16, 2.96, 2.4], "Al174–H271": [2.55, 2.56, 2.59, 2.7, 3.26, 3.25, 3.14], "Al187–O249": [2.86, 2.66, 2.01, 1.95, 1.95, 1.95, 1.95], "H271–H272": [1.57, 1.51, 1.34, 0.79, 0.76, 0.76, 0.78]}}, "r²SCAN": {"distance_along_it_angstrom": [0.0, 0.68, 1.44, 1.97, 2.68, 3.47, 4.17], "uncorrected_energy_eV": [0.0, 0.11, 0.63, 0.96, 1.06, 0.99, 0.96], "lengths_angstrom": {"O62–Al154": [2.51, 2.44, 2.24, 2.05, 1.99, 1.99, 2.05], "O71–Al159": [2.83, 2.52, 2.15, 1.95, 1.91, 1.9, 1.95], "O71–H272": [0.98, 0.98, 1.64, 1.93, 2.5, 2.4], "O97–Al187": [1.88, 1.94, 2.56, 2.6, 2.62, 2.62, 2.6], "Al154–H271": [1.7, 1.7, 1.75, 1.97, 2.12, 2.21, 2.36], "Al156–H271": [1.9, 1.94, 2.12, 2.16, 2.11, 2.34, 2.85], "Al161–H271": [2.76, 2.8, 2.78, 2.74, 3.17, 2.81, 2.35], "Al174–H271": [2.56, 2.57, 2.66, 2.69, 3.28, 3.2, 3.19], "Al187–O249": [2.86, 2.62, 1.99, 1.96, 1.95, 1.95, 1.96], "H271–H272": [1.57, 1.53, 0.8, 0.76, 0.76, 0.8]}}}, "hydrogen's_vibrations_in_r²SCAN": {"moving_atoms_with_all_others_held": ["H271", "H272"], "harmonic_modes_per_cm": {"start": [516, 859, 1048, 1259, 1557, 3394], "top": ["359i", 274, 605, 640, 874, 4078], "end": [436, 508, 775, 909, 1088, 3329]}, "zero_point_energy_to_add_eV": {"barrier": {"H": -0.134, "D": -0.095}, "reverse_barrier": {"H": -0.036, "D": -0.025}, "reaction_energy": {"H": -0.098, "D": -0.07}}}, "rates": {"about": "Estimates as (kT/h) exp(−barrier/kT), with any zero-point term above, and with no entropy or tunnelling. They are for atoms that already lie as at that end, so the supply of a reactant isn't in them. A barrier under 0.15 eV has none, nor has a path with no top between its ends, or an end that is held or that lies over a dip. The isotope ratio is from the harmonic partition functions of the modes above. An error of 0.1 eV is a factor of 18 at 125 °C, and of 6 at 400 °C.", "forward at 125 °C": {"spread_in_decades": 1.7, "rate_over_that_with_D_for_every_moving_H": 2.5}, "forward at 400 °C": {"spread_in_decades": 0.9, "rate_over_that_with_D_for_every_moving_H": 1.7}}, "electrons_in_HSE06": {"gap of amorphous InGa₃Zn₂O₈, eV": 2.86, "start": {"iao_charges": {"H271": -0.27, "H272": 0.38, "Al154": 1.19, "Al156": 1.24, "Al161": 1.39, "Al174": 1.36, "O71": -0.76}}, "top": {"iao_charges": {"H271": 0.0, "H272": 0.1, "Al154": 1.29, "Al156": 1.27, "Al161": 1.36, "Al174": 1.36, "O71": -0.89}}, "end": {"iao_charges": {"H271": 0.19, "H272": -0.09, "Al154": 1.28, "Al156": 1.28, "Al161": 1.37, "Al174": 1.35, "O71": -0.88}}}, "ends_in_HSE06": {"start": [{"atom": "H271", "bonds_angstrom": {"Al154": 1.699, "Al156": 1.903}, "bond_angles_degrees": [102.6]}, {"atom": "H272", "bonds_angstrom": {"O71": 0.972}}, {"atom": "Al154", "bonds_angstrom": {"H271": 1.699, "O205": 1.775, "O215": 1.782, "O210": 1.851, "O98": 2.002}}, {"atom": "Al156", "bonds_angstrom": {"O239": 1.776, "O212": 1.801, "O196": 1.849, "O228": 1.877, "H271": 1.903, "O210": 2.034}}, {"atom": "Al161", "bonds_angstrom": {"O217": 1.745, "O255": 1.776, "O244": 1.792, "O71": 1.843}, "bond_angles_degrees": [95.8, 103.7, 112.6, 113.0, 114.2, 118.1]}, {"atom": "Al174", "bonds_angstrom": {"O196": 1.724, "O270": 1.755, "O217": 1.762, "O98": 1.872}, "bond_angles_degrees": [90.3, 103.7, 107.9, 110.6, 112.8, 125.2]}, {"atom": "O71", "bonds_angstrom": {"H272": 0.972, "Al161": 1.843, "Al145": 1.968}, "bond_angles_degrees": [104.1, 105.7, 150.1]}], "end": [{"atom": "H271", "bonds_angstrom": {"H272": 0.78}}, {"atom": "H272", "bonds_angstrom": {"H271": 0.78}}, {"atom": "Al154", "bonds_angstrom": {"O205": 1.749, "O215": 1.762, "O210": 1.836, "O98": 1.993, "O62": 2.004}}, {"atom": "Al156", "bonds_angstrom": {"O239": 1.742, "O212": 1.774, "O196": 1.837, "O228": 1.848, "O210": 1.992}}, {"atom": "Al161", "bonds_angstrom": {"O217": 1.771, "O255": 1.781, "O244": 1.786, "O71": 1.836}, "bond_angles_degrees": [97.9, 100.4, 107.3, 110.0, 115.0, 127.1]}, {"atom": "Al174", "bonds_angstrom": {"O196": 1.732, "O270": 1.744, "O217": 1.762, "O98": 1.882}, "bond_angles_degrees": [90.5, 102.0, 105.7, 112.8, 113.1, 125.3]}, {"atom": "O71", "bonds_angstrom": {"Al161": 1.836, "Al159": 1.917, "Al145": 1.925}, "bond_angles_degrees": [90.4, 107.5, 147.1]}]}, "near_atoms_in_HSE06_angstrom": {"start": {"H272": [-0.55, -0.56, 0.2], "H271": [0.4, 0.59, -0.3], "O71": [-1.39, -0.63, 0.68], "Al154": [0.06, 0.56, -1.97], "Al161": [-1.47, 0.91, 1.69], "Al156": [2.22, 1.13, -0.26], "O205": [0.79, -1.02, -2.28], "O217": [-1.31, 2.44, 0.88], "O212": [2.35, 0.81, 1.51], "O210": [1.74, 1.3, -2.23], "O98": [-0.61, 2.45, -1.9], "Al174": [-0.09, 3.09, -0.22], "O215": [-1.56, 0.22, -2.62], "O244": [-0.21, 2.96], "Al145": [-2.22, -2.3, 0.05], "O228": [2.98, -0.46, -0.92], "O196": [1.61, 2.86, -0.06], "Al159": [-0.64, -2.41, 2.73], "O199": [-0.79, -3.21, -0.87], "Al171": [2.55, -0.34, -2.79], "O219": [-1.49, -3.18, 1.42], "O255": [-3.11, 0.63, 2.31], "Al192": [-1.55, 1.89, -3.47], "O62": [0.1, 1.61, -4.22], "O86": [-1.73, -1.4, 3.7], "O239": [3.83, 1.84, -0.51], "Al182": [1.42, 2.59, -3.43], "O270": [-0.51, 4.73, -0.71], "Al160": [-0.79, 1.87, 4.4], "Al189": [3.42, 3.53, -0.14], "Al157": [-0.79, 4.34, -2.44], "Al176": [4.86, 0.42, -0.9], "Al187": [1.47, -2.06, 4.58], "O97": [1.92, -0.26, 4.87], "O249": [-0.47, -3.96, 3.67]}, "top, those over 0.1 Å from the start": {"H272": [0.0, 0.0, 0.0], "H271": [0.66, -0.1, -0.37], "O71": [-1.36, -0.85, 1.03], "Al154": [0.07, 0.56, -2.29], "Al161": [-1.49, 0.81, 1.76], "Al156": [2.36, -0.24], "O217": [-1.28, 2.35, 0.92], "O98": [-0.61, 2.37, -1.82], "Al159": [-0.77, -2.04, 2.4], "O219": [-1.56, -3.35, 1.47], "Al192": [-1.64, 1.92, -3.37], "O62": [0.1, 1.48, -4.04], "Al187": [-2.55, 4.35], "O97": [1.87, -0.11, 4.84], "O249": [-0.27, -3.81, 3.7]}, "end, those over 0.1 Å from the start": {"H272": [0.26, 0.57, -0.25], "H271": [-0.14, -0.07, -0.04], "O71": [-1.31, -0.86, 1.01], "Al154": [0.06, 0.56, -2.25], "Al161": [-1.47, 0.81, 1.75], "Al156": [2.36, 1.13, -0.24], "O210": [1.75, 1.27, -2.13], "Al159": [-0.75, -2.06, 2.4], "O219": [-1.56, -3.35, 1.47], "Al192": [-1.63, 1.92, -3.38], "O62": [0.1, 1.48, -4.03], "Al187": [1.08, -2.56, 4.36], "O97": [1.88, -0.12, 4.84], "O249": [-0.26, -3.81, 3.7]}}, "other_routes_in_r²SCAN": ["Its top lies 0.09 eV over the given one's."], "run_times": ["r²SCAN relaxation in our DFT code (270 atoms): 85 s on 16 vCPUs (AMD EPYC).", "r²SCAN single point with a search for lower states in our DFT code, 4 runs (270 to 271 atoms): 137 to 250 s each on 16 vCPUs (AMD EPYC).", "sketches of the reaction's routes from a model of springs: 7 s on 2 vCPUs (AMD EPYC).", "searches for saddles and their ends with a learned potential, and not DFT (271 atoms): 40 s on one shared H100.", "r²SCAN single point in our DFT code, 3 runs (271 atoms): 51 to 67 s each on 16 vCPUs (AMD EPYC).", "r²SCAN relaxation of a reaction's end in our DFT code, 4 runs (271 atoms): 87 to 262 s each on 16 vCPUs (AMD EPYC, Intel Xeon).", "r²SCAN elastic band in our DFT code, 2 runs (271 atoms): 1,134 to 1,536 s each on 16 vCPUs (AMD EPYC).", "HSE06 relaxation in our DFT code (270 atoms): 25 s on one H200.", "HSE06 single point with a search for lower states in our DFT code (270 atoms): 588 s on 32 vCPUs (AMD EPYC).", "HSE06 relaxation of a reaction's end in our DFT code, 2 runs (271 atoms): 21 to 22 s each on one H200.", "HSE06 elastic band in our DFT code (271 atoms): 102 s on one H200.", "HSE06 single point with a search for lower states in our DFT code, 3 runs (271 atoms): 34 to 46 s each on one H200.", "HISS single point with a search for lower states in our DFT code, 3 runs (271 atoms): 50 to 65 s each on one H200.", "HISS single point with a search for lower states in our DFT code (270 atoms): 559 s on 32 vCPUs (AMD EPYC).", "r²SCAN displacements of hydrogen in our DFT code, 3 runs (271 atoms): 278 to 451 s each on 16 vCPUs (AMD EPYC)."]}